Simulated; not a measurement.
{"material": "amorphous SiO₂/largely crystalline HfO₂ with an oxide layer of 50% B and 50% Y", "family": "dipole layers between amorphous silica and largely crystalline hafnia", "design": {"dopant": "B", "codopant": "Y", "share": 50}, "added_cations_1e14_per_cm2": {"B": 3.63, "Y": 3.63}, "method": "Learned potentials made this structure. NEP89 quenched the two films, and PET-MAD relaxed them, and then, with every mass set to 25 u, melted the middle of the stack at 5000 K, held it at 3200 K for 4.5 ps, cooled it to 1400 K in 9 ps and then to 100 K, and relaxed it. r²SCAN at 500 eV (PAW, Γ point, dipole correction) then relaxed it for up to 12 steps, towards 0.12 eV/Å. Atoms tagged 0 stayed where the potentials put them, and those tagged 2 moved as one body. The undoped stacks' and crystalline oxides' values were calculated beforehand in the DFT code, with the same PAW files. A threshold shift is the vacuum step of a blank, which is the same stack with a layer of HfO₂, less this stack's.", "check_against_measurements": "This method missed its check: for six elements, differences between mean shifts were 0.32 V off, where 0.25 was allowed and predicting no change gives 0.44. That supports a large change's direction, and not its size. The other quantities are unchecked. No measured shift was compared for B. Measured with Y alone, in other stacks: −0.14 V for 0.1 nm of its oxide, and −0.22 V for 0.7 nm (Zheng et al., IEEE Transactions on Electron Devices, 2022).", "limits": "There is no silicon channel, gate metal or fixed charge, and the layer was put at the interface by hand. The potentials have no explicit long-range electrostatics. PET-MAD's energies favour large dipoles more than r²SCAN's do, so it probably exaggerates differences between layers. The slab's free faces can set its gap. The melt's height is fixed by an assumed volume for each oxide, which the added thickness mostly repeats.", "note": "This is one small glass. Its step scatters from glass to glass by 0.6 to 1.2 V, depending on the layer, so only the mean of many is a prediction. A state's shares are as the DFT code divides it among the atoms, and another division would give other shares.", "zero_of_the_shifts": "The blank only adds HfO₂ to HfO₂, which should shift nothing, yet its vacuum step lies 0.26 ± 0.05 V from that of the stack with no layer, for an unknown cause. So the zero of these shifts is unsure by about that much, and those from the blank were mostly more negative than the measured ones. This layer's mean shift is negative from the blank and positive from the stack with no layer, so the calculation doesn't show which way it moves a threshold.", "threshold_shift_of_all_cells_V": {"mean": -0.194, "standard_error": 0.08, "cells": 128, "mean_from_the_stack_with_no_layer": 0.071}, "r2SCAN": {"vacuum_step_hafnia_less_silica_eV": -3.108, "slab_gap_eV": 3.139, "highest_filled_state_shares": {"O": 0.91, "Si": 0.0, "Hf": 0.0, "Y": 0.05, "B": 0.02}, "lowest_empty_state_shares": {"O": 0.4, "Si": 0.0, "Hf": 0.6, "Y": 0.0, "B": 0.0}, "threshold_shift_V": 2.311, "largest_force_left_eV_per_angstrom": 0.089, "dopants": {"B": {"effective_coordination_number": 3.2, "oxygen_bond_angstrom": 1.395, "share_of_its_oxygens_on_Si": 0.15, "share_of_its_oxygens_on_Hf": 0.62}, "Y": {"effective_coordination_number": 5.3, "oxygen_bond_angstrom": 2.294, "share_of_its_oxygens_on_Si": 0.28, "share_of_its_oxygens_on_Hf": 0.56}}, "Si_O_Si_bridges": 42, "oxygens_on_one_Si": 12, "O_O_bonds": 0}, "structure_from_the_learned_potentials": {"cell_angstrom": [10.5, 10.5, 29.0], "elements": "O Si O O Si O O O Si O O O Si Si O O Si O O Si Si Si O O O O O O O Si Si O O Si O Si Si O Si O O O O O O O Si O O Si O Si O Si O Si O O O Si O O O Si O O Si Si O O O O O O Hf O O Hf O Hf O Hf O O Hf O O O O O O Hf O O Hf Hf O O Hf O Hf O O O O O O Hf Hf Hf O Hf O Hf Hf O Hf O O O O Hf O O O Hf Hf O O Hf O O O Hf O O Hf O O O Hf O O O Y Y O O O Y O O B O B O Y O B O O O O B", "tags": "11101001111001111000000001101101110011010000100011111010011010010000101122212222121121212211212111112211211111222112112211221221122212111222122111111111111111111111", "positions_angstrom": [[0.457, 8.441, 12.717], [9.582, 9.29, 12.43], [5.866, 6.023, 9.21], [5.727, 4.44, 7.373], [1.803, 8.254, 11.7], [9.86, 3.636, 5.974], [4.069, 10.345, 7.712], [7.296, 7.605, 10.24], [9.337, 1.207, 14.243], [6.931, 3.808, 9.735], [5.896, 7.637, 12.461], [3.89, 1.062, 5.37], [5.192, 7.603, 6.158], [6.913, 0.181, 9.684], [0.838, 4.908, 10.139], [3.178, 5.85, 9.246], [1.589, 6.144, 9.381], [2.062, 2.992, 5.722], [9.553, 6.292, 6.132], [6.739, 4.906, 8.531], [4.602, 10.347, 6.167], [10.162, 10.208, 6.599], [0.714, 2.523, 7.91], [4.682, 3.587, 5.285], [3.867, 2.398, 7.628], [8.506, 8.542, 13.372], [2.275, 1.715, 12.322], [0.279, 1.008, 5.802], [9.022, 2.493, 8.902], [8.876, 7.669, 10.044], [3.622, 2.554, 6.009], [9.345, 6.338, 10.833], [5.793, 1.15, 9.023], [5.986, 8.204, 10.965], [6.201, 0.14, 6.334], [4.479, 6.776, 9.001], [1.906, 8.832, 17.839], [0.639, 1.31, 10.301], [4.22, 1.172, 8.654], [3.244, 1.202, 9.9], [7.399, 4.626, 5.397], [4.439, 8.884, 5.46], [8.222, 4.952, 7.844], [5.248, 6.187, 5.363], [1.411, 7.503, 10.285], [1.017, 6.368, 7.839], [5.783, 4.693, 5.781], [9.318, 7.638, 8.467], [2.631, 7.343, 12.706], [10.142, 4.99, 11.281], [2.161, 9.782, 11.295], [2.073, 0.867, 10.962], [9.676, 0.355, 12.866], [8.778, 4.847, 6.298], [6.247, 9.8, 10.857], [7.301, 9.563, 6.837], [8.658, 9.953, 6.058], [0.204, 5.159, 12.774], [0.655, 9.754, 17.378], [10.303, 7.266, 7.223], [7.753, 1.299, 10.587], [10.142, 0.188, 8.153], [4.367, 7.405, 7.528], [8.147, 2.852, 10.202], [7.586, 9.566, 8.44], [0.325, 8.695, 6.569], [10.347, 1.604, 8.921], [0.586, 2.57, 6.294], [9.116, 3.683, 11.23], [6.732, 8.081, 6.435], [9.334, 9.049, 10.833], [3.22, 9.73, 17.577], [8.75, 9.401, 21.7], [5.25, 6.678, 21.899], [1.751, 8.152, 23.285], [6.594, 8.208, 19.496], [3.492, 1.756, 23.709], [10.497, 0.316, 22.179], [5.243, 4.148, 21.703], [10.497, 5.564, 22.186], [0.134, 2.669, 19.699], [5.252, 8.151, 23.29], [3.484, 5.302, 20.015], [1.809, 7.342, 17.223], [6.998, 0.314, 22.186], [5.937, 9.632, 14.646], [6.996, 1.754, 23.714], [8.813, 4.881, 17.684], [0.0, 9.447, 23.652], [1.748, 6.677, 21.897], [8.828, 2.24, 18.053], [8.737, 3.953, 19.425], [1.747, 1.428, 21.893], [7.379, 0.165, 20.139], [8.744, 2.9, 23.29], [3.344, 5.928, 17.26], [1.647, 1.857, 17.52], [4.929, 4.54, 17.563], [3.514, 1.21, 18.23], [3.216, 2.347, 14.424], [1.744, 2.9, 23.286], [7.003, 9.447, 23.662], [7.527, 5.858, 14.532], [10.327, 2.41, 14.726], [3.5, 7.008, 23.709], [4.649, 1.548, 12.757], [3.51, 2.77, 19.513], [5.277, 4.253, 19.639], [6.966, 7.654, 14.091], [10.438, 6.042, 17.4], [10.496, 1.753, 23.71], [3.498, 5.564, 22.184], [8.749, 6.678, 21.898], [10.467, 1.094, 18.387], [1.746, 3.919, 19.663], [8.747, 1.431, 21.897], [9.358, 8.964, 16.527], [10.457, 5.224, 19.899], [3.502, 9.45, 23.661], [0.001, 7.005, 23.713], [3.056, 10.473, 20.095], [7.125, 1.054, 18.382], [5.255, 9.398, 21.704], [5.248, 1.427, 21.9], [10.203, 7.381, 15.771], [8.751, 8.151, 23.287], [6.997, 5.563, 22.187], [4.537, 2.289, 16.879], [6.68, 0.387, 16.487], [3.497, 0.314, 22.183], [6.988, 4.196, 23.664], [1.754, 9.399, 21.699], [8.776, 10.19, 18.207], [5.244, 2.902, 23.288], [5.247, 0.214, 18.705], [0.479, 10.441, 20.056], [4.74, 8.884, 19.343], [8.738, 4.15, 21.706], [7.002, 7.004, 23.715], [1.744, 4.149, 21.703], [8.383, 8.823, 19.689], [10.49, 4.196, 23.66], [3.493, 4.199, 23.661], [1.721, 4.792, 17.843], [1.65, 3.277, 15.594], [8.485, 4.087, 15.26], [6.344, 3.424, 15.919], [4.606, 7.922, 10.142], [4.391, 7.41, 18.116], [1.161, 6.509, 14.112], [9.392, 0.07, 15.413], [7.02, 5.211, 20.059], [5.311, 3.44, 16.754], [7.351, 8.561, 16.143], [1.775, 9.697, 20.254], [0.087, 4.898, 15.718], [5.727, 1.53, 14.569], [7.894, 1.987, 14.187], [6.624, 9.707, 15.805], [1.895, 8.536, 19.458], [2.84, 5.444, 15.443], [9.417, 7.683, 18.328], [6.654, 2.833, 19.212], [3.396, 1.872, 13.132]]}, "structure_after_r2SCAN": {"cell_angstrom": [10.5, 10.5, 29.0], "elements": "O Si O O Si O O O Si O O O Si Si O O Si O O Si Si Si O O O O O O O Si Si O O Si O Si Si O Si O O O O O O O Si O O Si O Si O Si O Si O O O Si O O O Si O O Si Si O O O O O O Hf O O Hf O Hf O Hf O O Hf O O O O O O Hf O O Hf Hf O O Hf O Hf O O O O O O Hf Hf Hf O Hf O Hf Hf O Hf O O O O Hf O O O Hf Hf O O Hf O O O Hf O O Hf O O O Hf O O O Y Y O O O Y O O B O B O Y O B O O O O B", "tags": "11101001111001111000000001101101110011010000100011111010011010010000101122212222121121212211212111112211211111222112112211221221122212111222122111111111111111111111", "positions_angstrom": [[0.471, 8.361, 12.661], [9.616, 9.226, 12.365], [5.851, 6.002, 9.236], [5.727, 4.44, 7.373], [1.824, 8.247, 11.636], [9.86, 3.636, 5.974], [4.069, 10.345, 7.712], [7.291, 7.598, 10.198], [9.389, 1.156, 14.09], [6.92, 3.792, 9.725], [5.851, 7.552, 12.359], [3.89, 1.062, 5.37], [5.192, 7.603, 6.158], [6.918, 0.169, 9.667], [0.832, 4.893, 10.093], [3.188, 5.838, 9.258], [1.599, 6.13, 9.354], [2.062, 2.992, 5.722], [9.553, 6.292, 6.132], [6.739, 4.906, 8.531], [4.602, 10.347, 6.167], [10.162, 10.208, 6.599], [0.714, 2.523, 7.91], [4.682, 3.587, 5.285], [3.867, 2.398, 7.628], [8.516, 8.546, 13.339], [2.264, 1.73, 12.284], [0.279, 1.008, 5.802], [9.006, 2.475, 8.865], [8.867, 7.64, 10.017], [3.622, 2.554, 6.009], [9.326, 6.312, 10.819], [5.785, 1.143, 9.044], [5.978, 8.201, 10.902], [6.201, 0.14, 6.334], [4.479, 6.776, 9.001], [1.919, 8.696, 17.502], [0.607, 1.327, 10.313], [4.22, 1.172, 8.654], [3.211, 1.2, 9.873], [7.399, 4.626, 5.397], [4.439, 8.884, 5.46], [8.222, 4.952, 7.844], [5.248, 6.187, 5.363], [1.409, 7.494, 10.245], [1.017, 6.368, 7.839], [5.783, 4.693, 5.781], [9.318, 7.638, 8.467], [2.69, 7.355, 12.624], [10.134, 4.957, 11.217], [2.126, 9.791, 11.271], [2.047, 0.87, 10.926], [9.779, 0.287, 12.76], [8.778, 4.847, 6.298], [6.276, 9.789, 10.863], [7.301, 9.563, 6.837], [8.658, 9.953, 6.058], [0.21, 5.094, 12.709], [0.647, 9.599, 17.084], [10.303, 7.266, 7.223], [7.764, 1.281, 10.571], [10.142, 0.188, 8.153], [4.367, 7.405, 7.528], [8.136, 2.831, 10.163], [7.586, 9.566, 8.44], [0.325, 8.695, 6.569], [10.347, 1.604, 8.921], [0.586, 2.57, 6.294], [9.11, 3.659, 11.19], [6.732, 8.081, 6.435], [9.342, 9.013, 10.788], [3.213, 9.615, 17.24], [8.752, 9.23, 21.379], [5.252, 6.507, 21.578], [1.753, 7.981, 22.964], [6.579, 8.05, 19.219], [3.494, 1.586, 23.388], [10.499, 0.145, 21.858], [5.245, 3.978, 21.381], [10.499, 5.394, 21.865], [0.137, 2.501, 19.386], [5.254, 7.981, 22.968], [3.491, 5.161, 19.696], [1.834, 7.214, 16.868], [7.0, 0.143, 21.865], [5.874, 9.546, 14.426], [6.998, 1.583, 23.393], [8.811, 4.762, 17.41], [0.002, 9.276, 23.331], [1.75, 6.507, 21.576], [8.823, 2.109, 17.764], [8.727, 3.8, 19.113], [1.749, 1.257, 21.572], [7.352, 0.012, 19.842], [8.746, 2.73, 22.969], [3.365, 5.793, 16.994], [1.672, 1.737, 17.241], [4.952, 4.422, 17.265], [3.539, 1.071, 17.916], [3.397, 2.247, 14.305], [1.746, 2.729, 22.965], [7.005, 9.277, 23.341], [7.564, 5.802, 14.35], [10.384, 2.355, 14.527], [3.502, 6.837, 23.388], [4.671, 1.509, 12.486], [3.526, 2.621, 19.223], [5.286, 4.111, 19.323], [6.951, 7.575, 13.936], [10.44, 5.925, 17.157], [10.499, 1.582, 23.389], [3.5, 5.394, 21.863], [8.751, 6.508, 21.577], [10.465, 0.95, 18.033], [1.748, 3.729, 19.342], [8.749, 1.26, 21.576], [9.324, 8.843, 16.24], [10.467, 5.069, 19.608], [3.504, 9.279, 23.339], [0.003, 6.835, 23.392], [3.062, 10.322, 19.779], [7.121, 0.927, 18.088], [5.257, 9.228, 21.383], [5.25, 1.256, 21.579], [10.18, 7.264, 15.53], [8.753, 7.981, 22.966], [6.999, 5.392, 21.866], [4.638, 2.154, 16.664], [6.698, 0.328, 16.201], [3.499, 0.143, 21.862], [6.99, 4.025, 23.342], [1.756, 9.228, 21.378], [8.756, 10.057, 17.93], [5.246, 2.731, 22.967], [5.258, 0.04, 18.391], [0.503, 10.29, 19.722], [4.735, 8.735, 19.024], [8.741, 3.98, 21.384], [7.004, 6.833, 23.393], [1.747, 3.978, 21.382], [8.359, 8.679, 19.385], [10.492, 4.025, 23.338], [3.495, 4.028, 23.339], [1.736, 4.668, 17.574], [1.709, 3.195, 15.307], [8.532, 4.024, 14.972], [6.369, 3.338, 15.613], [4.592, 7.97, 10.087], [4.422, 7.298, 17.763], [1.23, 6.45, 13.981], [9.426, 0.081, 15.318], [7.022, 5.071, 19.756], [5.356, 3.328, 16.466], [7.296, 8.49, 15.945], [1.78, 9.545, 19.926], [0.127, 4.809, 15.507], [5.773, 1.452, 14.28], [7.956, 1.922, 13.967], [6.578, 9.632, 15.566], [1.931, 8.384, 19.123], [2.907, 5.285, 15.192], [9.412, 7.568, 18.046], [6.666, 2.696, 18.944], [3.462, 1.835, 12.977]]}, "run_times": ["melt and quench of 2 cells with the learned potential PET-MAD, 64 runs (164 atoms): 2,114 to 5,485 s each on 4 vCPUs (AMD EPYC, Intel Xeon).", "r²SCAN relaxation, 128 runs (164 atoms): 118 to 1,173 s each on 16 vCPUs (AMD EPYC, Intel Xeon).", "HSE06 single point, 4 runs (164 atoms): 602 to 1,145 s each on 16 vCPUs (Intel Xeon)."]}